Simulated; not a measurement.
{"formula": "Mg8Sn3Ge", "space_group": "Pm-3m", "property": "Mössbauer parameters", "of": {"nucleus": "119Sn"}, "method": {"name": "r²SCAN", "program": "dft", "known_error": "In our tests its isomer shifts missed 27 measured ones by 0.12 mm/s on average, and its splittings were typically a quarter off, and too large for tin(II)."}, "notes": ["The parameters are for atoms at rest. Velocities are for the γ ray of 23.87 keV. The splitting has the sign of eQVzz, for the excited level's tabulated quadrupole moment Q of −132 mb (Stone, IAEA, INDC(NDS)-0833, 2021).", "The isomer shift is against CaSnO₃ or SnO₂, from the density at the nucleus by a straight line that is fitted to the measured shifts of 27 sites. How well it ranks similar crystals hasn't been tested.", "Spin–orbit coupling is left out, which can move the gradients at and beside Sn. In our tests it moved some heavy elements' by next to nothing, and Bi's in Bi₂Se₃ by over half.", "The remaining notes are on the crystal's structure and ground state.", "The ground state's two gaps alone don't show whether spin–orbit coupling has inverted the bands.", "With spin–orbit coupling a gap in r²SCAN is usually too narrow, unless the bands are inverted, so it needn't be nearer the real one than the gap without."], "caution": "The crystal's structure or ground state is in some doubt; see the notes after the results.", "structure": {"cell": {"a": 6.665}, "sites": [["Mg", "8g", 0.2449, 0.2449, 0.2449], ["Sn", "3c", 0, 0.5, 0.5], ["Ge", "1a", 0, 0, 0]], "relaxed_in": "r²SCAN", "starting_structure": "a calculated one from the Alexandria database"}, "values": {"sites": {"Sn": {"isomer_shift_mm_per_s": 1.7, "quadrupole_splitting_mm_per_s": 0.23, "Vzz_1e21_V_per_m2": -2.81, "asymmetry": 0, "Vzz_axis": "along ⟨100⟩"}}}, "ground_state": {"method": "r²SCAN", "program": "dft", "energy_above_hull_meV_per_atom": 12, "magnetic_order": "none"}, "notes_on_the_results": {"notes": ["By Löwdin's projections, Sn's valence shell holds 1.69 s and 4.72 p electrons, of which the p orbital along the axis of Vzz holds 1.59 electrons, and the two across it 1.56 each on average. These counts move charge from anions to cations, so they compare only between sites with like neighbours, and to about 0.03 electron. In our tests an imbalance of under 0.2 electron followed the gradient poorly. In a few test crystals an s electron was worth about +3.6 mm/s of shift, and a p electron −0.4.", "The remaining notes are on the crystal's structure and ground state.", "In r²SCAN, a gap as narrow as this crystal's is often half the real one, or less."]}, "run_times": {"this_property": ["r²SCAN single point with electric field gradients (12 atoms, 128 k-points): 11 s on 4 vCPUs (AMD EPYC).", "r²SCAN single point (12 atoms, 128 k-points): 12 s on 4 vCPUs (AMD EPYC).", "Together these used 92 vCPU-seconds."]}}